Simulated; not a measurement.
{"formula": "C11H7NO2", "space_group": "P-1", "property": "Bader charges", "method": {"name": "r²SCAN+rVV10, with Bader's analysis of an all-electron density by linearised augmented plane waves (LAPW), on the structure that was relaxed by PAW", "program": "dft", "known_error": "We give no figure for the error by LAPW, which is used since the crystal has a C–C bond under 1.3 Å. How the electrons of a short C–C bond, triple or double, are divided between its two carbons is sensitive to the method and the basis, so those carbons' own charges are less sure than an element's mean."}, "notes": ["Sites are numbered by element in the order of the structure's list, and are given only where an element's atoms differ by 0.05 e or more.", "A Bader charge is not an oxidation state: in a salt it's usually smaller, and in an alloy it also counts how the atoms share the space.", "Our own script averages the atoms' charges, and gives any maximum of the density on a bond between two like atoms of a non-metal or metalloid to those atoms."], "caution": "The crystal's structure or ground state is in some doubt; see the notes after the results.", "values": {"mean_charges_e": {"C": 0.26, "H": 0.1, "O": -1.18, "N": -1.26}, "charges_of_unlike_sites_e": {"C1": -0.39, "C2": 0.02, "C3": -0.01, "C4": -0.01, "C5": 0.0, "C6": 0.0, "C7": 0.35, "C8": 0.44, "C9": -0.03, "C10": 1.05, "C11": 1.49, "H1": 0.08, "H2": 0.06, "H3": 0.04, "H4": 0.22, "H5": 0.09, "H6": 0.09, "H7": 0.13}, "mean_basin_volumes_Å3": {"C": 10.2, "H": 6.1, "O": 19.2, "N": 10.7}}, "structure": {"cell": {"a": 6.988, "b": 7.905, "c": 8.416, "alpha": 79.38, "beta": 84.93, "gamma": 63.55}, "sites": [["C", "2i", 0.0488, 0.3019, 0.3466], ["C", "2i", 0.1322, 0.6242, 0.6046], ["C", "2i", 0.1313, 0.1995, 0.7806], ["C", "2i", 0.1663, 0.0219, 0.747], ["C", "2i", 0.1726, 0.2239, 0.9326], ["C", "2i", 0.2451, 0.8609, 0.8667], ["C", "2i", 0.2499, 0.0633, 0.0505], ["C", "2i", 0.2687, 0.2098, 0.2898], ["C", "2i", 0.2863, 0.883, 0.0178], ["C", "2i", 0.3632, 0.746, 0.1654], ["C", "2i", 0.3734, 0.865, 0.2902], ["H", "2i", 0.0706, 0.3232, 0.6862], ["H", "2i", 0.1342, 0.0088, 0.6275], ["H", "2i", 0.1452, 0.364, 0.9544], ["H", "2i", 0.2936, 0.5574, 0.5628], ["H", "2i", 0.2757, 0.7208, 0.8432], ["H", "2i", 0.311, 0.3121, 0.207], ["H", "2i", 0.3794, 0.1547, 0.3912], ["O", "2i", 0.4093, 0.5766, 0.1978], ["O", "2i", 0.4295, 0.8055, 0.4299], ["N", "2i", 0.3054, 0.049, 0.2102]], "relaxed_in": "r²SCAN+rVV10", "starting_structure": "a measured one from the Crystallography Open Database"}, "ground_state": {"method": "r²SCAN+rVV10", "program": "dft", "energy_above_hull_meV_per_atom": 343, "magnetic_order": "none"}, "notes_on_the_results": {"notes": ["The DFT code warned that the density is so flat near the carbons of a short C–C bond that a maximum could easily appear or vanish there, and that even a small error or strain could then change such an atom's charge by over 1 e.", "The remaining notes are on the crystal's structure and ground state.", "In our tests on crystals of molecules, so narrow a gap in r²SCAN+rVV10 was typically 25 to 40% narrower than HSE06's, which may itself be too narrow."]}, "run_times": {"this_property": ["r²SCAN+rVV10 all-electron LAPW single point with Bader charges (42 atoms, 120 k-points): 5.9 min on 16 vCPUs (Intel Xeon)."]}}